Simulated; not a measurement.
{"formula": "La10Sn3Te3", "space_group": "P-62m", "property": "Bader charges", "method": {"name": "r²SCAN, with Bader's analysis of the density", "program": "our DFT code", "known_error": "In our tests on over 100 crystals, our DFT code's and VASP's mean charges of an element differed by 0.01 e in the median, and by about 0.3 e at most, in perchlorates, where our DFT code's match a calculation with all the electrons."}, "notes": ["Sites are numbered by element in the order of the structure's list, and are given only where an element's atoms differ by 0.05 e or more.", "A Bader charge is not an oxidation state: in a salt it's usually smaller, and in an alloy it also counts how the atoms share the space.", "Our own script averages the atoms' charges, and gives any maximum of the density on a bond between two like atoms of a non-metal or metalloid to those atoms.", "Electrons between the atoms, as in an electride, count as an atom's unless the density has a maximum there.", "The values leave out spin–orbit coupling."], "caution": "The crystal's structure or ground state is in some doubt; see the notes after the results.", "values": {"mean_charges_e": {"La": 1.03, "Sn": -1.9, "Te": -1.51}, "charges_of_unlike_sites_e": {"La1": 1.17, "La2": 0.93, "La3": 0.99}, "mean_basin_volumes_Å3": {"La": 29.2, "Sn": 41.4, "Te": 39.1}, "electrons_outside_the_atoms_per_formula_unit": 0.04}, "structure": {"cell": {"a": 9.608, "c": 6.684}, "sites": [["La", "3f", 0.2539, 0, 0], ["La", "3g", 0.7466, 0, 0.5], ["La", "4h", "1/3", "2/3", 0.2502], ["Sn", "3f", 0.6159, 0, 0], ["Te", "3g", 0.3827, 0, 0.5]], "relaxed_in": "r²SCAN", "starting_structure": "a calculated one from the Alexandria database"}, "ground_state": {"method": "r²SCAN", "program": "our DFT code", "energy_above_hull_meV_per_atom": 23, "magnetic_order": "ferromagnetic"}, "notes_on_the_results": {"notes": ["The density has maxima away from the nuclei, whose 0.04 electrons per formula unit belong to no atom.", "The remaining notes are on the crystal's structure and ground state.", "DFT often gives a metal weak moments that the real one lacks, so this one's may not be real."]}, "run_times": {"this_property": ["Our DFT code, r²SCAN single point with Bader charges (16 atoms, 288 k-points, spin-polarised): 3.2 min on 16 vCPUs (AMD EPYC)."]}}